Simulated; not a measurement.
{"formula": "RbBeGaBr4", "space_group": "P2_1/m", "property": "spin–orbit splittings at the band edges", "method": {"name": "r²SCAN with spin–orbit coupling", "program": "dft", "known_error": "In our tests on 11 semiconductors with no atom heavier than tellurium, r²SCAN's split-off energies were typically 5% under the measured ones (in Carrier and Wei, arXiv:cond-mat/0403409), while its gaps are usually too narrow, and its spin splittings have had only one test against measurement (Sakano et al., arXiv:1205.3005)."}, "notes": ["The bands, and so the gap, were made self-consistent with spin–orbit coupling, with no atom moved.", "The crystal has an inversion, which with time reversal keeps every level twofold, so no band's spins are split.", "Coordinates of k are in the reciprocal axes of the conventional cell.", "The remaining notes are on the crystal's structure and ground state.", "The gap of a halide in r²SCAN+rVV10 is typically 25 to 35% too narrow, by our tests."], "structure": {"cell": {"a": 6.441, "b": 7.117, "c": 9.618, "beta": 111.95}, "sites": [["Rb", "2e", 0.1661, 0.25, 0.4052], ["Be", "2e", 0.6798, 0.25, 0.7891], ["Ga", "2e", 0.2964, 0.25, 0.9749], ["Br", "2e", 0.8739, 0.25, 0.0332], ["Br", "2e", 0.9076, 0.25, 0.668], ["Br", "4f", 0.5283, 0.4997, 0.2689]], "relaxed_in": "r²SCAN+rVV10", "starting_structure": "a calculated one from the Alexandria database"}, "values": {"r²SCAN_gap_without_the_coupling_eV": 3.49, "r²SCAN_gap_with_the_coupling_eV": 3.47, "valence_top_at": "zone-boundary point k = (0.5, 0, 0)", "conduction_bottom_at": "near k = (0.5, 0.33, 0)", "valence_spin_splitting_meV": 0, "valence_spin_splitting_coefficient_α_eV_Å": 0, "conduction_spin_splitting_meV": 0, "conduction_spin_splitting_coefficient_α_eV_Å": 0}, "ground_state": {"method": "r²SCAN+rVV10", "program": "dft", "energy_above_hull_meV_per_atom": 47, "magnetic_order": "none"}, "notes_on_the_results": {"notes": ["Without the coupling, neither edge is a threefold level that lies clear of the other bands, so no split-off energy is given."]}, "run_times": {"this_property": ["r²SCAN single point, 2 runs (14 atoms): 9 s (24 k-points) and 28 s (96 k-points) on 4 vCPUs (Intel Xeon).", "r²SCAN single point with band energies, 2 runs (14 atoms, 24 k-points): 4 s (bands at 58 k-points) and 15 s (bands at 86 k-points) on 16 vCPUs.", "r²SCAN single point with band energies (14 atoms, 24 k-points, bands at 17 k-points): 18 s on 4 vCPUs (Intel Xeon).", "r²SCAN+SOC single point with band energies (14 atoms, 24 k-points, with a search for the band edges over many further k-points): 22 s on 16 vCPUs (Intel Xeon).", "Together these used 15 vCPU-minutes."]}}